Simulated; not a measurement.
{"series": "Binding of F⁻, to give Ga(III) with n × fluoride, at a net charge of +3 − n", "what_changes": "the number of ligands, n", "about": "These values are gathered from the members' own records, and the series may have further members that aren't given here. A pair of members is compared in the methods that have both. The methods disagree on it if two put it in opposite orders, each by more than any stated margin, and it's otherwise too close to tell if one is within that margin. Signs are counted likewise. A percentage is null where the mean size is within the margin. Agreement between methods doesn't show that they're right.", "quantities": [{"quantity": "log₁₀ K of binding, with 12 outer waters", "methods_and_checks": ["Single points in def2-TZVPD and SMD water, with any CCSD(T) in a local approximation (DLPNO) and near its basis limit, on B3LYP-D4's structures and vibrations of the lowest forms that a learned potential proposed, at 25 °C. Any CCSD(T) has ωB97M-V's outer waters. All methods share their arrangements, which scatter by about 6 kJ/mol a solute, so small differences between members may be chance. Against 553 binding constants that were measured, or follow from measured constants, ωB97M-V's values with 12 outer waters were 2.5 powers of ten off on average (50% of their mean size), with a mean error of +1.8. The other methods' average misses were: PBE0-D3(BJ) 3.3, r²SCAN-D4 2.9, CCSD(T) 2.5 (on 131). Between like-charged cases that differ only in the ion or the ligand, the 2741 changes were off by 67% of their measured mean size, and 92% of the 1754 of a power of ten or more had the right sign. Within one oxidation state, the 2708 changes were off by 67% of their measured mean size, and 92% of the 1736 of a power of ten or more had the right sign. The check of ωB97M-V, whose marks were 2 powers of ten, 50% and 85%, was missed."], "members": [{"member": "n = 1", "note": "[Ga(H₂O)₆]³⁺ + F⁻ ⇌ [GaF(H₂O)₅]²⁺ + H₂O.", "ωB97M-V": 6.8, "PBE0-D3(BJ)": 6.6, "r²SCAN-D4": 6.7, "CCSD(T)": 9.0}, {"member": "n = 2", "note": "[GaF(H₂O)₅]²⁺ + F⁻ ⇌ [GaF₂(H₂O)₄]⁺ + H₂O.", "ωB97M-V": 1.8, "PBE0-D3(BJ)": 1.8, "r²SCAN-D4": 1.6, "CCSD(T)": 3.6}, {"member": "n = 3", "note": "[GaF₂(H₂O)₄]⁺ + F⁻ ⇌ [GaF₃(H₂O)₃] + H₂O.", "ωB97M-V": 3.6, "PBE0-D3(BJ)": 2.5, "r²SCAN-D4": 3.1, "CCSD(T)": 5.1}, {"member": "n = 4", "note": "[GaF₃(H₂O)₃] + F⁻ ⇌ [GaF₄(H₂O)₂]⁻ + H₂O.", "ωB97M-V": 2.0, "PBE0-D3(BJ)": 1.9, "r²SCAN-D4": 1.2, "CCSD(T)": 3.1}, {"member": "n = 5", "note": "[GaF₄(H₂O)₂]⁻ + F⁻ ⇌ [GaF₅(H₂O)]²⁻ + H₂O.", "ωB97M-V": -2.1, "PBE0-D3(BJ)": -3.0, "r²SCAN-D4": -2.7}, {"member": "n = 6", "note": "[GaF₅(H₂O)]²⁻ + F⁻ ⇌ [GaF₆]³⁻ + H₂O.", "ωB97M-V": 0.2, "PBE0-D3(BJ)": -0.5, "r²SCAN-D4": 0.2}], "agreement": {"margin": 0.5, "all methods": {"on_each_member's_sign": {"agree": 5, "disagree": 0, "too_close_to_tell": 1}, "on_each_pair's_order": {"agree": 14, "disagree": 0, "too_close_to_tell": 1}}, "PBE0-D3(BJ) against ωB97M-V": {"on_each_member's_sign": {"agree": 5, "disagree": 0, "too_close_to_tell": 1}, "on_each_pair's_order": {"agree": 14, "disagree": 0, "too_close_to_tell": 1}, "mean_difference": -0.5, "mean_absolute_difference_as_percent_of_the_mean_size": 18.2, "mean_absolute_difference_in_changes_between_members_as_percent_of_their_mean_size": 15.3}, "r²SCAN-D4 against ωB97M-V": {"on_each_member's_sign": {"agree": 5, "disagree": 0, "too_close_to_tell": 1}, "on_each_pair's_order": {"agree": 14, "disagree": 0, "too_close_to_tell": 1}, "mean_difference": -0.367, "mean_absolute_difference_as_percent_of_the_mean_size": 13.3, "mean_absolute_difference_in_changes_between_members_as_percent_of_their_mean_size": 10.6}, "CCSD(T) against ωB97M-V": {"on_each_member's_sign": {"agree": 4, "disagree": 0}, "on_each_pair's_order": {"agree": 5, "disagree": 0, "too_close_to_tell": 1}, "mean_difference": 1.65, "mean_absolute_difference_as_percent_of_the_mean_size": 46.5, "mean_absolute_difference_in_changes_between_members_as_percent_of_their_mean_size": 21.7}}}, {"quantity": "log₁₀ K of binding, with no outer waters", "methods_and_checks": ["Single points in def2-TZVPD and SMD water, with any CCSD(T) in a local approximation (DLPNO) and near its basis limit, on B3LYP-D4's structures and vibrations of the lowest forms that a learned potential proposed, at 25 °C. Each species' form was chosen by ωB97M-V, allowing for outer waters, and so needn't be its lowest without them, or in another method. Against 553 binding constants that were measured, or follow from measured constants, ωB97M-V's values with no outer waters were 9.3 powers of ten off on average (185% of their mean size), with a mean error of +9.3. The other methods' average misses were: PBE0-D3(BJ) 10.0, r²SCAN-D4 10.1, LC-ωPBE-D3(BJ) 10.4, CCSD(T) 9.1 (on 188). Between like-charged cases that differ only in the ion or the ligand, the 2741 changes were off by 121% of their measured mean size, and 93% of the 1754 of a power of ten or more had the right sign. Within one oxidation state, the 2708 changes were off by 120% of their measured mean size, and 93% of the 1736 of a power of ten or more had the right sign. The check of ωB97M-V, whose marks were 2 powers of ten, 50% and 85%, was missed."], "members": [{"member": "n = 1", "note": "[Ga(H₂O)₆]³⁺ + F⁻ ⇌ [GaF(H₂O)₅]²⁺ + H₂O.", "ωB97M-V": 23.6, "PBE0-D3(BJ)": 23.5, "r²SCAN-D4": 24.7, "LC-ωPBE-D3(BJ)": 22.6, "CCSD(T)": 25.7}, {"member": "n = 2", "note": "[GaF(H₂O)₅]²⁺ + F⁻ ⇌ [GaF₂(H₂O)₄]⁺ + H₂O.", "ωB97M-V": 22.8, "PBE0-D3(BJ)": 22.8, "r²SCAN-D4": 24.0, "LC-ωPBE-D3(BJ)": 21.9, "CCSD(T)": 24.6}, {"member": "n = 3", "note": "[GaF₂(H₂O)₄]⁺ + F⁻ ⇌ [GaF₃(H₂O)₃] + H₂O.", "ωB97M-V": 17.5, "PBE0-D3(BJ)": 17.4, "r²SCAN-D4": 18.3, "LC-ωPBE-D3(BJ)": 16.7, "CCSD(T)": 19.0}, {"member": "n = 4", "note": "[GaF₃(H₂O)₃] + F⁻ ⇌ [GaF₄(H₂O)₂]⁻ + H₂O.", "ωB97M-V": 14.6, "PBE0-D3(BJ)": 14.5, "r²SCAN-D4": 15.3, "LC-ωPBE-D3(BJ)": 13.9, "CCSD(T)": 15.7}, {"member": "n = 5", "note": "[GaF₄(H₂O)₂]⁻ + F⁻ ⇌ [GaF₅]²⁻ + 2 H₂O.", "ωB97M-V": 12.3, "PBE0-D3(BJ)": 13.3, "r²SCAN-D4": 12.6, "LC-ωPBE-D3(BJ)": 13.0, "CCSD(T)": 14.1}, {"member": "n = 6", "note": "[GaF₅]²⁻ + F⁻ ⇌ [GaF₆]³⁻.", "ωB97M-V": 4.0, "PBE0-D3(BJ)": 2.5, "r²SCAN-D4": 5.0, "LC-ωPBE-D3(BJ)": 2.2}], "agreement": {"margin": 0.5, "all methods": {"on_each_member's_sign": {"agree": 6, "disagree": 0}, "on_each_pair's_order": {"agree": 15, "disagree": 0}}, "PBE0-D3(BJ) against ωB97M-V": {"on_each_member's_sign": {"agree": 6, "disagree": 0}, "on_each_pair's_order": {"agree": 15, "disagree": 0}, "mean_difference": -0.133, "mean_absolute_difference_as_percent_of_the_mean_size": 3.0, "mean_absolute_difference_in_changes_between_members_as_percent_of_their_mean_size": 9.7}, "r²SCAN-D4 against ωB97M-V": {"on_each_member's_sign": {"agree": 6, "disagree": 0}, "on_each_pair's_order": {"agree": 15, "disagree": 0}, "mean_difference": 0.85, "mean_absolute_difference_as_percent_of_the_mean_size": 5.4, "mean_absolute_difference_in_changes_between_members_as_percent_of_their_mean_size": 4.5}, "LC-ωPBE-D3(BJ) against ωB97M-V": {"on_each_member's_sign": {"agree": 6, "disagree": 0}, "on_each_pair's_order": {"agree": 15, "disagree": 0}, "mean_difference": -0.75, "mean_absolute_difference_as_percent_of_the_mean_size": 6.2, "mean_absolute_difference_in_changes_between_members_as_percent_of_their_mean_size": 10.2}, "CCSD(T) against ωB97M-V": {"on_each_member's_sign": {"agree": 5, "disagree": 0}, "on_each_pair's_order": {"agree": 10, "disagree": 0}, "mean_difference": 1.66, "mean_absolute_difference_as_percent_of_the_mean_size": 9.1, "mean_absolute_difference_in_changes_between_members_as_percent_of_their_mean_size": 7.5}}}, {"quantity": "the product's shortest bond from the centre to that ligand, in Å", "methods_and_checks": ["B3LYP-D4 in C-PCM water, with no outer waters. Each species' form was chosen by ωB97M-V, allowing for outer waters, and so needn't be its lowest without them, or in another method."], "members": [{"member": "n = 1", "note": "In [GaF(H₂O)₅]²⁺.", "B3LYP-D4": 1.827}, {"member": "n = 2", "note": "In [GaF₂(H₂O)₄]⁺.", "B3LYP-D4": 1.836}, {"member": "n = 3", "note": "In [GaF₃(H₂O)₃].", "B3LYP-D4": 1.855}, {"member": "n = 4", "note": "In [GaF₄(H₂O)₂]⁻.", "B3LYP-D4": 1.872}, {"member": "n = 5", "note": "In [GaF₅]²⁻.", "B3LYP-D4": 1.863}, {"member": "n = 6", "note": "In [GaF₆]³⁻.", "B3LYP-D4": 1.942}]}]}